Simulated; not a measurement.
{"formula": "WRu3", "space_group": "Imm2", "property": "band gap", "method": {"name": "HSE06, without phonons or spin–orbit coupling", "program": "dft", "known_error": "In our tests HSE06 closed several narrow gaps, of up to 0.3 eV, and an optical one of 0.75 eV. A zero can also be false where the real crystal has a lower symmetry."}, "caution": "The crystal's structure or ground state is in some doubt; see the notes after the results.", "values": {"band_gap_eV": 0.0, "band_gap_with_spin_orbit_eV": null}, "structure": {"cell": {"a": 2.745, "b": 8.67, "c": 4.731}, "sites": [["W", "2a", 0, 0, 0], ["Ru", "2b", 0, 0.5, 0.0052], ["Ru", "4d", 0, 0.2491, 0.6708]], "relaxed_in": "r²SCAN", "starting_structure": "a calculated one from the Alexandria database"}, "ground_state": {"method": "r²SCAN", "program": "dft", "energy_above_hull_meV_per_atom": 40, "band_gap_eV": 0.0, "band_gap_with_spin_orbit_eV": 0.0, "magnetic_order": "none"}, "notes_on_the_results": {"notes": ["HSE06 with spin–orbit coupling wasn't run, since so plain a metal would have no gap with it either.", "The remaining notes are on the crystal's structure and ground state.", "The crystal lies 40 meV per atom above another structure of this formula, one from the Materials Project in space group P6_3/mmc."]}, "run_times": {"this_property": ["HSE06 single point with band energies (4 atoms, 300 k-points, bands at 10 k-points): 78 s on 16 vCPUs (AMD EPYC)."]}}